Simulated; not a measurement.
{"formula": "CuGeAsS", "space_group": "R3m", "property": "point defect", "of": {"defect": "F on S's site"}, "method": {"name": "HSE06 supercell at one k-point, with the atoms held where r²SCAN left them after a search in PBEsol, and corrected for its size", "program": "VASP 6.6.1, with our DFT code for the band gap and the permittivities, and pydefect 0.10.1 for the correction", "known_error": "Twenty donors' levels were 0.13 eV from measured ones on average, but the eight deeper than 0.1 eV were 0.3 off and the worst 1.2; those tests had no host whose gap r²SCAN closes."}, "notes": ["Charges from +1 to −1 were calculated, in a supercell of 48 atoms whose images lie 10.2 Å apart. There, at one mean-value k-point, away from Γ, VASP relaxed nine defect structures with PBEsol, and then, with r²SCAN, the best at each charge that the defect held. A relaxation stops, often at its first step in the second functional, once it is predicted to gain under 4 meV more in the first or 8 meV in the second, and that gain is counted. One that runs out of steps may have up to 50 meV left. The size correction (after Kumagai and Oba) uses a static permittivity of 11.7 to 11.8 by axis, from our DFT code's perturbation theory with r²SCAN. That functional gives this crystal next to no gap, so the permittivity is a rough one, from a coarse k-mesh that avoids the points of high symmetry, and with the response to a field in HSE06.", "A shallow level's depth isn't the hybrid's own, since the model takes its mass and permittivity from the study in r²SCAN.", "The remaining notes are on the crystal's structure and ground state.", "r²SCAN puts Cu's and Ag's filled d levels too high, so such a compound's gap is typically 0.6 to 1.1 eV too narrow, and can close."], "caution": "Some of these results are doubtful; see the notes after them.", "structure": {"cell": {"a": 3.843, "c": 18.811}, "sites": [["Cu", "3a", 0, 0, 0], ["Ge", "3a", 0, 0, 0.4823], ["As", "3a", 0, 0, 0.8728], ["S", "3a", 0, 0, 0.3642]], "relaxed_in": "r²SCAN", "starting_structure": "a calculated one from the Alexandria database"}, "values": {"host_band_gap_eV": 0.39, "stable_charges": [1, 0], "transition_levels": [{"charges": "+1/0", "above_valence_band_eV": 0.37, "below_conduction_band_eV": 0.02, "kind": "shallow donor"}]}, "ground_state": {"method": "r²SCAN", "program": "our DFT code", "energy_above_hull_meV_per_atom": 0, "magnetic_order": "none"}, "notes_on_the_results": {"notes": ["VASP then ran HSE06 on three of the defect's structures and on the perfect cell, with the atoms held. Those are the states that were stable in r²SCAN or might become so, and the hybrid hasn't tested any other charge. The valence-band top is the perfect cell's highest level, moved by r²SCAN's step from its k-point to the true top, and the gap of 0.4 eV is HSE06's by our DFT code.", "As the Fermi level rises through the gap, the defect's charge goes from +1 to 0. (+1/0) is shallow: no deeper state of its electron was found, and a hydrogen-like model with a calculated band mass of 0.2 free-electron masses binds it by roughly 0.02 eV. No negative state was found to be stable in the gap (though the crossing (+1/−1) lies only 0.09 eV inside the conduction band).", "Counting from the valence-band top, the study from r²SCAN's energies, in the same gap, has (+1/0) shallow, about 0.02 eV from the conduction-band bottom by a hydrogen-like model.", "At a charge of +1, it has 1 Ge at 1.80 Å, where S had 1 Ge at 2.22 Å and 3 Cu at 2.29 Å (of which 3 Cu are now 2.98 Å away), and lies 0.5 Å off the site.", "In HSE06 some of the charge is in a band at a charge of 0, so that state is left out.", "These further numbers aren't settled. A state at a charge of 0 isn't counted, since some of the charge is in a band. If it is counted, then by HSE06's own states, at +1, 0 and −1, (+1/0) lies 0.60 eV inside the conduction band. The energy of so spread a hole depends on the cell. At its one k-point, the perfect crystal's highest filled level lies 0.27 eV below the valence-band top, and the hole gains up to 0.14 eV by exchange with itself.", "With so narrow a gap in r²SCAN the bands are far from parabolic, so the band mass is rough, and so is a shallow level's depth. Only the nearest neighbours are listed, so longer bonds may be left out.", "In r²SCAN the crystal's bands meet or nearly do, so its step to the valence-band top is rough."]}, "run_times": {"this_property": ["Our DFT code, r²SCAN single point, 2 runs (4 atoms): 3 s (108 k-points) and 12 s (2,916 k-points) on 4 vCPUs (AMD EPYC).", "Our DFT code, HSE06 single point with band energies, 3 runs (4 atoms, 196 k-points): from 29 s to 47 s (both of those: bands at 3 k-points) on 16 vCPUs (AMD EPYC), summing to 1.9 min.", "Our DFT code, HSE06 single point (4 atoms, 196 k-points): 29 s on 16 vCPUs (AMD EPYC).", "Our DFT code, r²SCAN single point with band energies (4 atoms, 256 k-points, bands at 4 k-points): 7 s on 4 vCPUs (AMD EPYC).", "Our DFT code, r²SCAN DFPT permittivity and Born charges with their ground state, stopped by an error (4 atoms, 108 k-points): 6 s on 16 vCPUs (AMD EPYC).", "Our DFT code, HSE06 DFPT permittivity and Born charges with their ground state (4 atoms, 108 k-points): 8.4 min on 16 vCPUs (AMD EPYC).", "Our DFT code, r²SCAN DFPT Γ-point phonons with their ground state (4 atoms, 108 k-points): 3.8 min on 4 vCPUs (AMD EPYC).", "pydefect, finite-size charge corrections, 10 runs: 1 to 2 s each on 4 vCPUs (AMD EPYC), summing to 16 s.", "Its runs, timed or not, include those on the perfect crystal, and the semilocal search for the defect's structures."]}}